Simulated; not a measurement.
{"material": "ScB₁₂ on GaN(000-1)", "family": "contacts to nitride semiconductors", "design": {"semiconductor": "GaN", "face": "(000-1)", "contact": "ScB12"}, "name": "ScB₁₂ on GaN(000-1)", "semiconductor": "GaN", "semiconductor_face": "(000-1)", "contact": "ScB12", "contact_structure": "relaxed from COD 1511397", "contact_space_group": "Fm-3m", "spin": "none, so any magnetic order is left out", "terminating_element": null, "segregated_element": null, "method": "Periodic cells of alternating semiconductor and contact, each with two interfaces and its own orientation of the contact, which takes the strain. The learned potential PET-MAD chose each cell's endings and arrangement. Our DFT code then relaxed all but the semiconductor's middle in r²SCAN (PAW, 480 eV). A barrier joins r²SCAN's Fermi level to the bulk's HSE06 band edges through the electrostatic potential in that middle, with spin–orbit coupling in the valence edge. It is the named face's, and the interface energy is the mean of that face's and the opposite one's. The interface energy is against the bulk semiconductor and the strained contact, whose strain energy is the learned potential's, at the chemical potentials given, which are in the middle of any range that is left free, and against the pure element for any added atoms. That with no reservoir has each cell at the potentials that favour it least, of those that the two crystals allow. A relaxation has settled once its forces are under 0.12 eV/Å and the next step promises under 0.03 eV, or once they are under 0.35 eV/Å and two steps have gained under 0.03 eV.", "check_against_measurements": {"summary": "This method failed its comparison with measurements on such contacts. Against published electron barriers of 13 contacts on GaN and AlN, it was 1.16 eV off (root mean square), though studies of n-type and p-type layers differ by more than that among themselves. Within one study, the difference between two contacts was 1.00 eV off, which is worse than the 0.42 eV of predicting none. AlGaN₂, BN, most compounds and interface energies are unchecked. That comparison came before the search was made to favour stoichiometric faces, and a rerun of most of its cases was still worse than predicting none. The calculated gaps of GaN and AlN are 3.15 and 5.61 eV, against a measured 3.43 (Liu et al., MRS Proceedings) and 6.02 (Physical Review B 82, 075208, 2010). So these values are this method's, and aren't known to be a real contact's.", "properties": {}}, "notes": ["with one cell, the barrier is that of the arrangement found, and another search could give a different one", "on this polar face the barrier is rough, as the potential's slope in the semiconductor's middle is followed in a straight line to the face", "every interface is clean and at 0 K; the search lets the outer 3 to 4 Å of each crystal mix, which for a reactive metal can take up most or all of the contact, as that may be only 11 Å thick", "the search is short and can miss the lowest arrangement, and the barriers have no image lowering or band bending", "the k-mesh is shifted to leave out the zone's centre, so states at a band's very edge aren't sampled; a negative barrier means that the Fermi level lies in the band, and its size is rough", "VASP supplied the band edges' small steps from the k-mesh to the true extrema, and the spin–orbit shift", "in choosing the cells, any more or less N than a stoichiometric face has was priced at whichever end of the semiconductor's range of chemical potentials favours it least", "the search could add or remove outer atoms, so the element that meets the contact needn't be the one that usually ends this face"], "caution": "Some of these results are doubtful; see the notes after them.", "electron_barrier_eV": 0.36, "hole_barrier_eV": 2.79, "hse06_band_gap_eV": 3.15, "interface_energy_J_per_m2": 0.37, "interface_energy_with_no_reservoir_J_per_m2": 1.31, "values_are": "means over the cells", "cells_without_a_result": 0, "barrier_standard_error_eV": 0.27, "barrier_standard_error_is": "from the 0.27 eV by which such a contact's cells usually scatter", "chemical_potentials_against_the_elements_eV": {"Ga": -0.65, "N": -0.65, "Sc": -1.49, "B": -0.12}, "cells": [{"contact_face": "(111)", "contact_strains_percent": [5.5, 5.5], "area_angstrom2": 26.4, "formula": "B39Ga27N30Sc4", "electron_barrier_eV": 0.36, "hole_barrier_eV": 2.79, "interface_energy_J_per_m2": 0.37, "rough_electron_barrier_at_the_opposite_face_eV": -0.76, "k_mesh": [6, 6, 1], "largest_force_eV_per_angstrom": 0.101, "relaxation_settled": true, "thickest_mixed_layer_angstrom": 0.0, "contact_atoms": 43, "contact_atoms_over_3.6_angstrom_from_the_semiconductors": 25, "structure_from_the_learned_potential": {"lattice_angstrom": [[4.783, 2.761, 0.0], [-4.783, 2.761, 0.0], [1.508, -0.897, 38.132]], "species": ["B", "B", "B", "B", "B", "B", "B", "B", "B", "Sc", "B", "B", "B", "Sc", "N", "N", "N", "Ga", "Ga", "Ga", "N", "N", "N", "Ga", "Ga", "Ga", "N", "N", "N", "Ga", "Ga", "Ga", "N", "N", "N", "Ga", "Ga", "Ga", "N", "N", "N", "Ga", "Ga", "Ga", "N", "N", "N", "Ga", "Ga", "Ga", "N", "N", "N", "Ga", "Ga", "Ga", "N", "N", "N", "Ga", "Ga", "Ga", "N", "N", "N", "Ga", "Ga", "Ga", "N", "N", "N", "B", "B", "B", "B", "B", "B", "B", "B", "B", "B", "B", "B", "Sc", "B", "B", "B", "B", "B", "B", "B", "B", "B", "B", "B", "B", "Sc", "B", "B", "B"], "cartesian_positions_angstrom": [[-1.638, 4.582, -16.302], [1.584, 2.708, -16.231], [0.03, 1.689, -16.243], [-3.037, 1.794, -16.19], [0.02, 5.416, -16.158], [-1.481, 2.696, -16.097], [-1.026, 4.001, -14.813], [0.252, 2.597, -14.809], [0.804, 4.43, -14.778], [3.186, 3.672, -14.061], [-2.222, 4.013, -13.388], [0.822, 1.582, -13.378], [-3.383, 2.674, -13.369], [0.002, 3.675, -12.695], [-2.002, 2.669, -12.606], [1.88, 2.443, -12.604], [0.13, 0.4, -12.591], [1.719, 2.668, -10.658], [-1.729, 2.697, -10.658], [0.02, 0.147, -10.654], [0.002, 3.677, -10.331], [3.19, 3.678, -10.003], [1.599, 0.917, -9.932], [-1.593, 0.917, -8.04], [1.596, 0.917, -8.002], [0.001, 3.678, -8.126], [-0.006, -0.029, -7.481], [-1.568, 2.764, -7.48], [1.576, 2.776, -7.481], [-1.582, 2.763, -5.491], [-0.002, -0.011, -5.492], [1.588, 2.768, -5.491], [-3.188, 3.68, -4.9], [3.189, 3.68, -4.893], [0.001, 3.68, -4.877], [-3.188, 3.682, -2.917], [3.188, 3.682, -2.917], [0.0, 3.682, -2.917], [-1.594, 2.761, -2.277], [0.0, 0.0, -2.277], [1.594, 2.761, -2.277], [-1.594, 2.761, -0.32], [0.0, 0.0, -0.32], [1.594, 2.761, -0.32], [-3.188, 3.682, 0.32], [3.188, 3.682, 0.32], [0.0, 3.682, 0.32], [-3.188, 3.682, 2.277], [3.188, 3.682, 2.277], [0.0, 3.682, 2.277], [-1.594, 2.761, 2.917], [0.0, 0.0, 2.917], [1.594, 2.761, 2.917], [-1.594, 2.764, 4.881], [0.0, 0.003, 4.854], [1.595, 2.764, 4.855], [-3.203, 3.691, 5.513], [3.189, 3.668, 5.514], [0.013, 3.693, 5.512], [0.035, 3.708, 7.452], [1.557, 0.943, 7.454], [3.19, 3.644, 7.454], [-1.594, 2.765, 7.95], [1.592, 2.765, 8.18], [-0.001, 5.525, 8.196], [-1.592, 2.767, 9.814], [1.592, 2.767, 10.166], [-0.001, 0.005, 10.192], [-1.609, 1.032, 10.726], [-3.088, 3.644, 10.727], [-0.087, 3.622, 10.738], [-1.622, 1.679, 12.116], [-2.523, 3.332, 12.119], [-0.647, 3.276, 12.129], [-0.121, 1.849, 13.365], [-1.578, 4.504, 13.392], [-3.128, 1.912, 13.415], [1.41, 0.969, 13.5], [3.202, 3.518, 13.509], [0.114, 3.785, 13.538], [-1.249, 1.778, 14.873], [-2.651, 2.991, 14.894], [-0.931, 3.603, 14.908], [1.574, 2.7, 15.566], [-0.658, 0.858, 16.218], [-3.748, 2.959, 16.269], [-0.432, 4.544, 16.274], [1.528, 4.533, 17.594], [3.091, 3.63, 17.631], [-0.0, 1.759, 17.648], [-0.007, 3.559, 17.678], [-3.134, 3.626, 17.782], [-1.567, 4.52, 17.773], [0.444, 4.568, 19.096], [3.68, 2.86, 19.132], [0.532, 0.895, 19.156], [-1.624, 2.688, 19.79], [0.968, 3.652, 20.449], [2.612, 2.877, 20.484], [1.073, 1.807, 20.5]]}, "structure_relaxed_in_r2scan": {"lattice_angstrom": [[4.783, 2.761, 0.0], [-4.783, 2.761, 0.0], [1.511, -0.924, 38.153]], "species": ["B", "B", "B", "B", "B", "B", "B", "B", "B", "Sc", "B", "B", "B", "Sc", "N", "N", "N", "Ga", "Ga", "Ga", "N", "N", "N", "Ga", "Ga", "Ga", "N", "N", "N", "Ga", "Ga", "Ga", "N", "N", "N", "Ga", "Ga", "Ga", "N", "N", "N", "Ga", "Ga", "Ga", "N", "N", "N", "Ga", "Ga", "Ga", "N", "N", "N", "Ga", "Ga", "Ga", "N", "N", "N", "Ga", "Ga", "Ga", "N", "N", "N", "Ga", "Ga", "Ga", "N", "N", "N", "B", "B", "B", "B", "B", "B", "B", "B", "B", "B", "B", "B", "Sc", "B", "B", "B", "B", "B", "B", "B", "B", "B", "B", "B", "B", "Sc", "B", "B", "B"], "cartesian_positions_angstrom": [[-1.641, 4.661, -16.25], [1.583, 2.767, -16.215], [0.009, 1.716, -16.241], [-3.064, 1.862, -16.249], [0.012, 5.477, -16.18], [-1.515, 2.754, -16.182], [-1.037, 3.952, -14.81], [0.271, 2.619, -14.818], [0.796, 4.434, -14.815], [3.224, 3.664, -14.246], [-2.212, 3.996, -13.393], [0.842, 1.579, -13.398], [-3.374, 2.67, -13.395], [0.007, 3.663, -12.784], [-2.017, 2.66, -12.609], [1.891, 2.424, -12.617], [0.145, 0.402, -12.624], [1.714, 2.664, -10.69], [-1.731, 2.692, -10.687], [0.018, 0.136, -10.694], [0.0, 3.672, -10.315], [3.191, 3.67, -10.009], [1.593, 0.911, -9.937], [-1.593, 0.914, -8.062], [1.594, 0.915, -8.023], [0.0, 3.676, -8.174], [-0.006, -0.032, -7.474], [-1.568, 2.763, -7.476], [1.575, 2.775, -7.475], [-1.581, 2.761, -5.503], [-0.003, -0.016, -5.502], [1.585, 2.767, -5.503], [-3.188, 3.678, -4.893], [3.189, 3.678, -4.887], [0.0, 3.678, -4.868], [-3.188, 3.682, -2.917], [3.188, 3.682, -2.917], [0.0, 3.682, -2.917], [-1.594, 2.761, -2.277], [0.0, 0.0, -2.277], [1.594, 2.761, -2.277], [-1.594, 2.761, -0.32], [0.0, 0.0, -0.32], [1.594, 2.761, -0.32], [-3.188, 3.682, 0.32], [3.188, 3.682, 0.32], [0.0, 3.682, 0.32], [-3.188, 3.682, 2.277], [3.188, 3.682, 2.277], [0.0, 3.682, 2.277], [-1.594, 2.761, 2.917], [0.0, 0.0, 2.917], [1.594, 2.761, 2.917], [-1.597, 2.761, 4.893], [-0.002, -0.001, 4.862], [1.592, 2.76, 4.864], [-3.205, 3.688, 5.505], [3.187, 3.665, 5.504], [0.01, 3.69, 5.504], [0.031, 3.704, 7.46], [1.55, 0.937, 7.461], [3.187, 3.637, 7.461], [-1.599, 2.759, 7.934], [1.589, 2.759, 8.16], [-0.005, 5.52, 8.184], [-1.601, 2.758, 9.808], [1.586, 2.757, 10.169], [-0.008, -0.004, 10.214], [-1.622, 1.026, 10.7], [-3.092, 3.639, 10.7], [-0.094, 3.608, 10.706], [-1.638, 1.675, 12.113], [-2.525, 3.324, 12.113], [-0.65, 3.265, 12.117], [-0.128, 1.851, 13.344], [-1.568, 4.491, 13.358], [-3.126, 1.93, 13.352], [1.423, 0.956, 13.506], [3.217, 3.523, 13.511], [0.102, 3.786, 13.516], [-1.222, 1.756, 14.891], [-2.664, 2.936, 14.891], [-0.932, 3.592, 14.897], [1.577, 2.742, 15.685], [-0.638, 0.866, 16.258], [-3.723, 2.863, 16.262], [-0.457, 4.541, 16.264], [1.56, 4.596, 17.693], [3.126, 3.696, 17.709], [-0.013, 1.815, 17.693], [-0.01, 3.608, 17.705], [-3.154, 3.694, 17.721], [-1.584, 4.587, 17.718], [0.451, 4.558, 19.148], [3.687, 2.815, 19.156], [0.554, 0.896, 19.152], [-1.645, 2.756, 19.887], [0.969, 3.645, 20.487], [2.63, 2.818, 20.478], [1.092, 1.79, 20.487]]}}], "notes_on_the_results": {"notes": ["in cell 1 the two interfaces together hold much more N than the semiconductor's formula gives, as the search could add and remove atoms; a real contact with less N to draw on could have another barrier", "the search could add or remove atoms at the chemical potentials given, as if from a reservoir, and the interface energy includes what that gained; had the two crystals been their only source, with pure elements left over, the same cells would give 1.31 J/m², or less if those elements reacted in turn"]}, "run_times": ["structure search with the learned potential PET-MAD, 2 runs (100 to 244 atoms): 576 to 1,657 s each on 16 vCPUs (AMD EPYC).", "r²SCAN relaxation in our DFT code (100 atoms): 97 s on 16 vCPUs (AMD EPYC).", "r²SCAN single point in our DFT code (100 atoms): 332 s on 16 vCPUs (AMD EPYC)."]}